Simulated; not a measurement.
{"formula": "LaCu4", "space_group": "I-4m2", "property": "orbital make-up of the electronic states", "method": {"name": "r²SCAN, with Löwdin's projections of the states", "program": "our DFT code", "known_error": "In our tests on 61 crystals, our DFT code and VASP agreed within 0.05 eV on a centre and 1 point on a share nine times in ten, but another choice of orbitals often changes a share by 10 to 60% of itself, and typically moves a centre by 0.1 eV, or by 0.3 for an early metal's d and 0.7 for a metal's p."}, "notes": ["Our DFT code projects the states on free atoms' orbitals, made orthogonal by Löwdin's method, and our own script averages over energy, so counts and shares are approximate.", "A shell's centre is the mean energy of the middle 80% of its filled states, over all its element's atoms, and its marks are the means around their 10% and 90% points. Its count includes its share of the bonds, so a formally empty shell has one too.", "Energies are from the Fermi level, and states are counted down to −12 eV, or −17 for La 5d. A shell may have gaps between its marks, so its centre is a mean and needn't be a level. Weight in a distant band can pull a mark far out, and the centre too.", "Densities of states are of both spins, and are converged to about 5%, except beside narrow peaks and in dips. Those at the Fermi level are averaged over about 0.1 eV, so beside a steep edge they take in its tail.", "The rest of the states lies in shells that aren't named, such as most elements' outer s, or in no orbital, as between the atoms. Most metals' empty p shells aren't projected on, so their neighbours' counts and shares take in part of that weight.", "The d shell of La is wide enough to take in part of the neighbours' states, so its weight in the filled states and at the Fermi level can be too high.", "The f shell of La is empty in the free atom, so its count is mixed in from other states, and its weight in the filled states and at the Fermi level depends much on the projection."], "values": {"filled_shells": {"La 5d": {"electrons_per_atom": 2.5, "centre_eV": -2.54, "lower_mark_eV": -5.2, "upper_mark_eV": -0.3}, "La 4f": {"electrons_per_atom": 0.2, "centre_eV": -2.12, "lower_mark_eV": -4.1, "upper_mark_eV": -0.2}, "Cu 3d": {"electrons_per_atom": 9.7, "centre_eV": -3.1, "lower_mark_eV": -4.2, "upper_mark_eV": -2.1}}, "states_at_the_fermi_level_per_eV_per_atom": 0.45, "mean_states_per_eV_per_atom_in_ranges_from_the_fermi_level": {"−1.5 to 0 eV": 0.42, "−0.3 to 0 eV": 0.46, "0 to 0.3 eV": 0.52, "0 to 1.5 eV": 0.57}, "shares_at_the_fermi_level_percent": {"La 5d": 43, "Cu 3d": 15, "La 4f": 4, "the rest": 38}, "states_at_the_fermi_level_per_eV_per_atom_of_its_element": {"La 5d": 0.97, "La 4f": 0.086, "Cu 3d": 0.086}}, "structure": {"cell": {"a": 8.851, "c": 19.038}, "sites": [["La", "2a", 0, 0, 0], ["La", "4e", 0, 0, 0.2061], ["La", "4f", 0, 0.5, 0.0508], ["La", "8i", 0.2449, 0, 0.3742], ["Cu", "8g", 0.2461, 0.2461, 0], ["Cu", "8h", 0.2444, 0.7444, 0.25], ["Cu", "8i", 0.156, 0, 0.5411], ["Cu", "8i", 0.2577, 0, 0.6692], ["Cu", "8i", 0.2813, 0, 0.0814], ["Cu", "8i", 0.3433, 0, 0.2103], ["Cu", "8i", 0.3573, 0, 0.794], ["Cu", "16j", 0.1633, 0.2367, 0.1214]], "relaxed_in": "r²SCAN", "starting_structure": "a measured one from the Crystallography Open Database"}, "ground_state": {"method": "r²SCAN", "program": "our DFT code", "energy_above_hull_meV_per_atom": 8, "magnetic_order": "none"}, "notes_on_the_results": {"notes": ["Within 1.5 eV of the Fermi level the density of states, per eV and atom and averaged over about 0.1 eV, is highest (0.65) at +0.95 eV. Within 1.5 eV of the Fermi level it is lowest (0.33) at −0.90 eV."]}, "run_times": {"this_property": ["Our DFT code, r²SCAN single point with density of states (45 atoms, 5×5×5 k-mesh, 8×8×8 k-mesh for the density of states): 12 min on 16 vCPUs (AMD EPYC)."]}}